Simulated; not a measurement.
{"formula": "V3Mo2Cr", "space_group": "Cmmm", "property": "electric field gradients and quadrupole couplings", "method": {"name": "r²SCAN", "program": "dft", "known_error": "In our tests on 74 crystals, none a known magnet or with a U, 83 quadrupole couplings lay typically 10% from the measured ones, but small ones can be far off, and in four salts with nearly degenerate d orbitals Fe's Mössbauer splittings were mostly 1.6 to 3 times too large."}, "notes": ["The gradients are for atoms at rest. Vzz is the tensor's principal value of largest size. A coupling is the size of eQVzz/h, for the isotope's tabulated quadrupole moment Q (Stone, IAEA, INDC(NDS)-0833, 2021). A site's number counts its element's sites in the structure's order.", "The gradients are those of the magnetic state, whose order, uneven filling of the orbitals or slight distortion can give a site a gradient or an asymmetry that the structure's symmetry forbids. Where it makes a site's atoms differ, the largest is given. An NQR line leaves out the hyperfine field of that order, which would split it.", "The remaining notes are on the crystal's structure and ground state.", "r²SCAN puts the magnetic metals Cr, Fe and Co too low in energy beside many of their compounds, so one that has been made can seem unstable, most of all where that element is among its competing phases.", "r²SCAN can give a metal moments that are too large, or that the real one lacks, and can choose the wrong order."], "caution": "Some of these results are doubtful; see the notes after them.", "structure": {"cell": {"a": 4.357, "b": 9.069, "c": 8.391}, "sites": [["V", "4k", 0, 0, 0.2573], ["V", "8n", 0, 0.3313, 0.2583], ["Mo", "2b", 0.5, 0, 0], ["Mo", "2c", 0.5, 0, 0.5], ["Mo", "4i", 0, 0.1664, 0], ["Cr", "4j", 0, 0.1674, 0.5]], "relaxed_in": "r²SCAN", "starting_structure": "a calculated one from the Alexandria database"}, "values": {"sites": {"V1": {"Vzz_1e21_V_per_m2": 0.56, "asymmetry": 0.4, "Vzz_axis": "along a", "isotope": "51V", "quadrupole_coupling_size_MHz": 0.701, "highest_NQR_line_MHz": 0.148}, "V2": {"Vzz_1e21_V_per_m2": -0.37, "asymmetry": 0.08, "Vzz_axis": "at 25° to its shortest bond (to Cr)", "isotope": "51V", "quadrupole_coupling_size_MHz": 0.464, "highest_NQR_line_MHz": 0.099}, "Mo1": {"Vzz_1e21_V_per_m2": -0.96, "asymmetry": 0.22, "isotope": "95Mo", "quadrupole_coupling_size_MHz": 0.509, "highest_NQR_line_MHz": 0.151}, "Mo2": {"Vzz_1e21_V_per_m2": 6.47, "asymmetry": 0.85, "isotope": "95Mo", "quadrupole_coupling_size_MHz": 3.44, "highest_NQR_line_MHz": 0.932}, "Mo3": {"Vzz_1e21_V_per_m2": -0.94, "asymmetry": 0.67, "isotope": "95Mo", "quadrupole_coupling_size_MHz": 0.5, "highest_NQR_line_MHz": 0.14}, "Cr": {"Vzz_1e21_V_per_m2": -0.65, "asymmetry": 0.05, "isotope": "53Cr", "quadrupole_coupling_size_MHz": 2.37, "highest_NQR_line_MHz": 1.19}}}, "ground_state": {"method": "r²SCAN", "program": "dft", "energy_above_hull_meV_per_atom": 70, "magnetic_order": "antiferromagnetic"}, "notes_on_the_results": {"notes": ["At V1, a coarser mesh of k-points changes the gradient by 12%.", "At V2, a coarser mesh of k-points changes the gradient by 20%.", "By Löwdin's projections, V1's d orbitals hold 3.93 electrons, and dxy + dx²−y² − (dxz + dyz)/2 − dz² is 0.00, with z along the axis of Vzz; V2's d orbitals hold 3.96 electrons, and dxy + dx²−y² − (dxz + dyz)/2 − dz² is 0.00, with z along the axis of Vzz. These counts move charge from anions to cations, so they compare only between sites with like neighbours, and to about 0.03 electron. A positive imbalance makes Vzz more positive, but uneven p orbitals, which aren't counted, often outweigh it.", "At Mo1, Mo2, Mo3 and Cr, a coarser mesh of k-points may change the gradient by up to a quarter, or by 0.04 × 10²¹ V/m² where it is small.", "Where the asymmetry is near 1, Vzz's sign and axis say little."]}, "run_times": {"this_property": ["r²SCAN single point with electric field gradients, 2 runs (24 atoms, spin-polarised): 1.9 min (288 k-points) and 2.6 min (648 k-points) on 16 vCPUs (Intel Xeon).", "r²SCAN single point (24 atoms, 320 k-points, spin-polarised): 2.2 min on 16 vCPUs (Intel Xeon).", "Together these used 1.8 vCPU-hours."]}}